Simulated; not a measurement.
{"formula": "CuAuAl2Se4", "space_group": "I-42m", "property": "band gap under pressure", "method": {"name": "r²SCAN, from cells of slightly less and more volume with the shape and atoms relaxed, at 0 K", "program": "dft", "known_error": "In our tests of r²SCAN on nine mostly stiff crystals without moments, the gap's dE/d ln V was on average 1.0 eV from the measured one and its dE/dP 7 meV per GPa, though a soft crystal's error per GPa can be many times that."}, "notes": ["The slopes leave out spin–orbit coupling, which can change them.", "The remaining notes are on the crystal's structure and ground state.", "r²SCAN puts Cu's and Ag's filled d levels too high, so such a compound's gap is typically 0.6 to 1.1 eV too narrow, and can close."], "values": {"gap_slope_with_pressure_meV_per_GPa": 59.3, "gap_slope_with_log_volume_eV": -4.19, "least_direct_gap_slope_with_log_volume_eV": -4.19, "hydrostatic_bulk_modulus_GPa": 70.7}, "structure": {"cell": {"a": 5.612, "c": 11.615}, "sites": [["Cu", "2a", 0, 0, 0], ["Au", "2b", 0, 0, 0.5], ["Al", "4d", 0, 0.5, 0.25], ["Se", "8i", 0.2354, 0.2354, 0.1308]], "relaxed_in": "r²SCAN", "starting_structure": "a calculated one from the Alexandria database"}, "ground_state": {"method": "r²SCAN", "program": "dft", "energy_above_hull_meV_per_atom": 83, "band_gap_eV": 0.72, "band_gap_with_spin_orbit_eV": 0.69, "magnetic_order": "none"}, "notes_on_the_results": {"notes": ["With 2% less and more volume (steps of 0.02 in ln V), and the shape and atoms relaxed, the pressure changes by +1.48 and −1.35 GPa, which is a bulk modulus of 70.7 GPa. Each 1% of volume changes a by 0.31% and c by 0.38%.", "The r²SCAN gap changes by +85 meV when squeezed and by −83 meV when stretched, so dE/d ln V is −4.19 eV and dE/dP is 59.3 meV per GPa.", "The gap stays direct, so the least direct gap has nearly the same slope."]}, "run_times": {"this_property": ["r²SCAN relaxation in a fixed cell, 5 runs (8 atoms, 200 k-points): from 13 s (2 steps) to 24 s (3 steps) on 4 vCPUs, summing to 82 s.", "r²SCAN single point with band energies, 3 runs (8 atoms, 147 k-points): from 14 s (bands at 40 k-points) to 15 s (bands at 37 k-points) on 4 vCPUs (AMD EPYC), summing to 43 s.", "Together these used 8.3 vCPU-minutes."]}}